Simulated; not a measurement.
{"formula": "Ba4B11O20F", "space_group": "Cmc2_1", "property": "relaxed structure and ground state", "method": {"name": "r²SCAN+D4", "program": "dft", "in_general": "The crystal is relaxed with density functional theory in a plane-wave PAW code, using r²SCAN+D4, with spin. That is r²SCAN, a meta-GGA functional, with the D4 correction for dispersion forces. DFT starts from a learned potential's guess (PET-MAD or PET-OMat) where that lies near the starting structure, and from the starting structure too where the guess goes far. A few collinear magnetic orders are tried wherever a moment survives, and the relaxation keeps the starting symmetry unless such an order lowers it. All this is at 0 K, for perfectly ordered crystals, without zero-point energy, spin–orbit coupling or a Hubbard U. D4 adds an attraction between pairs of atoms, whose strength goes by their elements, their numbers of neighbours and their estimated charges, and a term for triples. For many elements the pairs' strength can change abruptly with the number of neighbours, which put steps of up to 40 meV per atom in the energies of their measured crystals as we scaled the cells. Such steps turned up with Be, Na, Mg, K, Ca, Cr, Mn, Fe, Co, Ni, Rb, Sr, Tc, Ru, Pd, In, Sn, Cs, Ba, Eu, Re, Os, Tl and Pb, though seldom with some of them. Smaller ones, of up to about 7 meV per atom, also turned up with some of the other elements, most often Mo and W."}, "notes": ["The dispersion term of r²SCAN+D4 can change abruptly with an atom's number of neighbours. As we scaled measured crystals' cells, this put steps of up to 10 meV per atom in the energies of some with Ba. We didn't check this crystal or its elements' references for such a step. One could make its cell and energy wrong."], "structure": {"cell": {"a": 18.797, "b": 10.677, "c": 8.611}, "sites": [["Ba", "4a", 0, 0.0859, 0], ["Ba", "4a", 0, 0.3265, 0.3749], ["Ba", "8b", 0.1727, 0.2526, 0.7096], ["B", "4a", 0, 0.3301, 0.7857], ["B", "8b", 0.0653, 0.4195, 0.0178], ["B", "8b", 0.1479, 0.2548, 0.1087], ["B", "8b", 0.1627, 0.1002, 0.3203], ["B", "8b", 0.1794, 0.0323, 0.0546], ["B", "8b", 0.1902, 0.4688, 0.034], ["O", "4a", 0, 0.2413, 0.675], ["O", "4a", 0, 0.479, 0.0618], ["O", "8b", 0.0631, 0.3723, 0.8538], ["O", "8b", 0.08, 0.3149, 0.1206], ["O", "8b", 0.1226, 0.4849, 0.5257], ["O", "8b", 0.1417, 0.1441, 0.0084], ["O", "8b", 0.1526, 0.0799, 0.4751], ["O", "8b", 0.1658, 0.0017, 0.22], ["O", "8b", 0.1715, 0.2199, 0.268], ["O", "8b", 0.2029, 0.3419, 0.0435], ["O", "8b", 0.244, 0.4457, 0.532], ["F", "4a", 0, 0.0884, 0.2973]], "relaxed_in": "r²SCAN+D4", "starting_structure": "a measured one from the Crystallography Open Database", "before_relaxation": {"space_group": "Cmc2_1", "cell": {"a": 18.811, "b": 10.715, "c": 8.603}, "sites": [["Ba", "4a", 0, 0.0865, 0], ["Ba", "4a", 0, 0.3266, 0.3717], ["Ba", "8b", 0.1743, 0.2508, 0.7132], ["B", "4a", 0, 0.3301, 0.7835], ["B", "8b", 0.0645, 0.4166, 0.0134], ["B", "8b", 0.1469, 0.2542, 0.1118], ["B", "8b", 0.1617, 0.0993, 0.3238], ["B", "8b", 0.1805, 0.0322, 0.059], ["B", "8b", 0.1903, 0.4664, 0.0361], ["O", "4a", 0, 0.2413, 0.6697], ["O", "4a", 0, 0.4785, 0.0554], ["O", "8b", 0.0621, 0.3686, 0.8509], ["O", "8b", 0.079, 0.3133, 0.1162], ["O", "8b", 0.1223, 0.4896, 0.5211], ["O", "8b", 0.143, 0.1431, 0.0106], ["O", "8b", 0.1534, 0.0794, 0.4788], ["O", "8b", 0.1665, 0.0025, 0.2238], ["O", "8b", 0.168, 0.2201, 0.2725], ["O", "8b", 0.2033, 0.3413, 0.0495], ["O", "8b", 0.2431, 0.4474, 0.5357], ["F", "4a", 0, 0.0881, 0.2976]]}}, "values": {"volume_Å3_per_atom": 12.0, "density_g_per_cm3": 3.87, "formation_energy_eV_per_atom": -2.923, "band_gap_eV": 5.64, "least_direct_gap_eV": 5.64, "magnetic_order": "none"}, "measured": ["Measured at an unlisted temperature: a = 18.811 Å, b = 10.715 Å and c = 8.603 Å (Wu et al., Journal of the American Chemical Society, 2013; COD 4119492). The relaxed volume is 0.3% smaller. In the measured cell, the relaxed fractional coordinates put every atom within 0.08 Å of its measured place."], "notes_on_the_results": {"notes": ["Relaxed Ba₄B₁₁O₂₀F: space group Cmc2_1, 72 atoms in the primitive cell, 12.00 Å³ per atom, 3.87 g/cm³", "Neighbours: Ba1 has 2 F at 2.55 and 2.56 Å and 5 O (2 at 2.74, 2 at 3.05 and 1 at 3.25 Å) [2 more O at 3.38 Å]. Ba2 has 7 O (4 at 2.63 to 2.74 and 3 at 3.14 to 3.15 Å) and 1 F at 2.63 Å [2 more O at 3.43 Å]. Ba3 has 10 O at 2.72 to 3.26 Å [2 more O at 3.82 to 3.83 Å]. B1, B4 and B6 have 3 O at 1.34 to 1.40 Å. B2, B3 and B5 have 4 O at 1.43 to 1.50 Å. O1 has 1 B at 1.34 Å and 4 Ba (1 at 2.74, 1 at 3.25 and 2 at 3.26 Å). O2 and O4 have 2 B at 1.43 to 1.45 Å (118° apart) and 2 Ba (1 at 2.63 to 2.66 and 1 at 3.05 to 3.15 Å). O3, O7, O8, O9 and O11 have 2 B at 1.36 to 1.50 Å (116 to 128° apart) and 1 Ba at 2.72 to 2.99 Å. O5 and O10 have 2 B at 1.37 to 1.50 Å (115 to 121° apart) and 2 Ba at 2.92 to 3.14 Å. O6 has 2 B at 1.44 and 1.47 Å (118° apart) and 2 Ba at 2.74 and 2.88 Å. F has 3 Ba (1 at 2.55, 1 at 2.56 and 1 at 2.63 Å). The shortest Ba–B distance is 3.19 Å.", "DFT ends in this structure both from the starting structure and from a learned potential's guess.", "Formation energy: −2.923 eV per atom, from bcc Ba (space group Im-3m), α-rhombohedral B (space group R-3m), O₂ molecules and F₂ molecules.", "Magnetism: no moments survive from a start with parallel spins.", "Band gap (r²SCAN+D4): 5.64 eV, direct, at Γ. The valence bands are as high at a point near k = (0, 0, 0.29), to within 0.01 eV. Here k is in the reciprocal axes of the conventional cell."]}, "run_times": {"this_calculation": ["The learned potential PET-MAD, first guess at the structure, which DFT may not use (72 atoms): 32 s on 4 vCPUs (AMD EPYC).", "r²SCAN+D4 single point, 3 runs (72 atoms): from 26 s (16 k-points, spin-polarised) to 85 s (48 k-points) on 16 vCPUs, summing to 2.4 min.", "r²SCAN+D4 relaxation, 2 runs (72 atoms): 19 s (8 k-points, 6 steps) and 31 s (16 k-points, 7 steps) on 16 vCPUs (AMD EPYC).", "r²SCAN+D4 single point with band energies, 2 runs (72 atoms, 16 k-points): 22 s (bands at 11 k-points) and 42 s (bands at 40 k-points) on 16 vCPUs (AMD EPYC).", "Together these used 71 vCPU-minutes."]}}